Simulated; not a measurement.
{"material": "amorphous In₅₉Sn₂₃Si₁₈ oxide", "family": "amorphous oxide semiconductors", "design": {"base": "In", "second": "Sn", "second_percent": 23, "third": "Si", "third_percent": 18, "fourth": null, "fourth_percent": 0}, "nominal_atomic_percent": {"In": 21.81, "O": 63.03, "Si": 6.65, "Sn": 8.5}, "method": "One cell of this glass, which learned potentials quenched from the melt and DFT then relaxed. One cell's values scatter about the glass's. Springs kept the hot anions from pairing. So fast a quench leaves more disorder than a real glass has, and the composition may really crystallise or unmix. VASP then calculated the cells in r²SCAN+rVV10 at one k-point, without spin. A cell counts as relaxed if no force is over 0.15 eV/Å. A learned potential proposes how the ions follow a strain or a field, and directions in which it slides are pinned. That can leave one cell's modulus a fifth too high. The moduli are Voigt's averages, an upper bound. Neighbours are counted within 1.32 times the cation's usual distance to its three nearest anions, and their means are over the cations. The mean bond length averages each kind of bond's median. The formation energy is from the elements' crystals and molecules, whose runs had their own cutoff and k-meshes, with no correction. The electrons' responses are plain r²SCAN's. The spectrum is of independent electrons on a finer mesh, with the empty bands raised by HSE06's shift. Tauc's line is fitted where α is 30,000 to 200,000 per cm, and no gap is given where it ends well below the cells' lowest transitions. The index is at 633 nm, from ε∞ in a finite field, with that spectrum's dispersion.", "check_against_measurements": {"summary": "Against measurements on dense films and bulk glasses of oxides and oxynitrides, this method's mean error, and its root-mean-square error in a change, were: density 1% low and 5% (45 cases); Young's modulus 18% low and 21% (29 cases); index 1% high and 3% (34 cases); dielectric constant κ 3% low and 37% (76 cases); Tauc gap 13% low and 23% (31 cases, and 1 with no value). Over amorphous materials of all sorts, they were 1% high and 2% for 50 bond lengths, and 1% high and 13% for 53 coordination numbers. No formation energy or thermal conductivity was compared.", "properties": {"density": {"bar": "met", "least_change_taken_as_resolved": "12%"}, "Young's modulus": {"bar": "missed, with an error in a change of 21% (23% among films), against a bar of 11% and 64% for predicting no change", "least_change_taken_as_resolved": "26%"}, "refractive index": {"bar": "missed, with an error in a change of 4.1% among films, against a bar of 3.5% and 19% for predicting no change", "least_change_taken_as_resolved": "7%"}, "dielectric constant κ": {"bar": "missed, with an error in a change of 37% (45% among films), against a bar of 15% and 90% for predicting no change", "least_change_taken_as_resolved": "57%"}, "mean bond length": {"bar": "missed, with an error in a change of 2.7% among films, against a bar of 2% and 22% for predicting no change", "least_change_taken_as_resolved": "4%"}, "mean coordination number": {"bar": "missed, with an error in a change of 13% (15% among films), against a bar of 10% and 69% for predicting no change", "least_change_taken_as_resolved": "17%"}}}, "atoms_in_the_cell": {"In": 22, "O": 63, "Si": 7, "Sn": 8}, "density_g_per_cm3": 6.063, "youngs_modulus_gpa": 111.111, "mean_coordination": 5.514, "mean_bond_length_angstrom": 2.065, "formation_energy_ev_per_atom": -2.014, "bulk_modulus_gpa": 99.969, "shear_modulus_gpa": 42.255, "failures": [], "structure_from_the_learned_potential": {"cubic_cell_side_angstrom": 10.882, "positions_angstrom": {"In": [[3.639, 10.649, 10.21], [3.079, 8.105, 7.588], [0.67, 0.527, 0.82], [10.697, 9.419, 9.153], [5.442, 5.203, 8.309], [6.35, 2.031, 8.392], [8.112, 7.351, 9.218], [0.032, 1.079, 4.018], [6.698, 2.875, 4.703], [0.461, 6.765, 3.456], [3.65, 1.97, 3.798], [1.56, 0.5, 6.975], [8.466, 9.121, 4.185], [8.498, 5.167, 3.246], [0.099, 7.559, 6.547], [0.624, 4.015, 5.682], [8.797, 4.596, 7.437], [7.707, 10.116, 0.55], [2.81, 2.813, 9.561], [10.784, 4.46, 10.368], [8.927, 1.153, 6.493], [5.524, 6.617, 1.162]], "O": [[10.503, 4.927, 4.031], [6.286, 9.509, 7.113], [1.817, 7.124, 9.689], [1.692, 2.728, 3.674], [3.48, 1.583, 0.343], [7.703, 1.139, 1.403], [6.931, 5.119, 1.615], [3.438, 6.404, 0.508], [10.572, 0.373, 7.973], [5.543, 10.831, 0.953], [3.707, 10.628, 3.541], [3.679, 1.169, 5.984], [5.469, 0.334, 9.089], [9.095, 9.36, 2.141], [3.757, 6.332, 8.414], [10.261, 1.656, 2.135], [4.672, 3.116, 7.769], [1.293, 9.172, 7.575], [10.128, 3.406, 8.589], [1.463, 9.823, 10.502], [2.189, 8.395, 3.596], [7.158, 6.123, 7.142], [3.579, 9.261, 1.045], [10.321, 8.108, 4.67], [1.245, 10.712, 2.625], [6.979, 5.006, 4.657], [6.22, 2.816, 10.624], [0.709, 2.198, 10.468], [9.73, 0.017, 10.591], [10.535, 5.508, 6.805], [6.328, 9.906, 4.017], [4.724, 7.502, 3.016], [8.178, 1.153, 8.463], [0.728, 5.0, 1.322], [6.458, 1.213, 6.123], [1.765, 4.64, 9.515], [5.64, 1.76, 3.201], [9.326, 6.717, 2.199], [2.362, 5.751, 3.612], [0.495, 7.96, 1.618], [8.32, 3.109, 6.055], [0.058, 1.985, 5.889], [9.025, 5.526, 9.858], [2.678, 0.956, 8.646], [9.017, 3.205, 0.432], [9.158, 0.103, 4.754], [7.105, 9.19, 9.57], [6.565, 8.438, 1.376], [7.505, 7.446, 4.795], [3.941, 3.441, 2.155], [6.421, 6.224, 10.028], [2.119, 6.925, 6.055], [5.034, 6.431, 5.763], [9.551, 8.162, 7.966], [4.404, 9.001, 9.005], [7.153, 3.968, 8.639], [4.122, 4.489, 9.969], [2.322, 3.348, 6.716], [3.888, 9.029, 5.769], [8.257, 3.083, 3.068], [9.428, 8.229, 10.717], [4.559, 3.422, 5.14], [1.452, 10.633, 5.042]], "Si": [[6.646, 6.352, 5.552], [2.974, 5.764, 9.794], [2.179, 9.989, 3.751], [9.729, 8.044, 1.402], [8.786, 2.237, 1.791], [3.802, 2.805, 6.432], [5.869, 9.7, 8.647]], "Sn": [[3.538, 7.183, 4.624], [9.883, 1.648, 9.399], [2.153, 4.223, 2.356], [5.3, 10.484, 5.655], [5.33, 1.948, 1.232], [5.144, 9.445, 2.415], [7.44, 4.458, 10.658], [2.143, 8.053, 0.517]]}}, "structure_relaxed_by_dft": {"cubic_cell_side_angstrom": 10.863, "positions_angstrom": {"In": [[3.63, 10.639, 10.196], [3.069, 8.087, 7.575], [0.68, 0.547, 0.821], [10.684, 9.403, 9.134], [5.424, 5.202, 8.292], [6.346, 2.032, 8.346], [8.091, 7.346, 9.18], [0.038, 1.075, 4.009], [6.689, 2.843, 4.699], [0.454, 6.723, 3.418], [3.645, 1.952, 3.784], [1.568, 0.498, 6.96], [8.458, 9.094, 4.173], [8.434, 5.203, 3.265], [0.095, 7.551, 6.524], [0.616, 4.027, 5.662], [8.782, 4.593, 7.427], [7.698, 10.105, 0.548], [2.806, 2.815, 9.554], [10.755, 4.468, 10.371], [8.938, 1.143, 6.494], [5.499, 6.595, 1.152]], "O": [[10.439, 4.92, 4.036], [6.269, 9.464, 7.091], [1.808, 7.13, 9.671], [1.7, 2.714, 3.603], [3.469, 1.59, 0.371], [7.687, 1.156, 1.399], [6.906, 5.108, 1.62], [3.403, 6.388, 0.526], [10.567, 0.386, 7.969], [5.544, 10.807, 0.944], [3.709, 10.587, 3.539], [3.657, 1.161, 5.985], [5.448, 0.342, 9.05], [9.072, 9.348, 2.13], [3.747, 6.328, 8.413], [10.242, 1.661, 2.138], [4.657, 3.123, 7.754], [1.293, 9.166, 7.557], [10.105, 3.408, 8.584], [1.466, 9.82, 10.487], [2.188, 8.355, 3.571], [7.163, 6.146, 7.14], [3.588, 9.237, 1.038], [10.311, 8.085, 4.637], [1.246, 10.678, 2.611], [6.935, 4.96, 4.692], [6.215, 2.814, 10.596], [0.716, 2.222, 10.463], [9.718, 0.028, 10.588], [10.513, 5.507, 6.8], [6.329, 9.853, 4.019], [4.721, 7.472, 3.015], [8.164, 1.137, 8.465], [0.764, 5.027, 1.33], [6.428, 1.192, 6.12], [1.746, 4.642, 9.506], [5.639, 1.716, 3.212], [9.3, 6.686, 2.151], [2.362, 5.701, 3.628], [0.486, 7.952, 1.612], [8.282, 3.079, 6.084], [0.068, 1.989, 5.872], [9.004, 5.532, 9.844], [2.675, 0.963, 8.638], [9.003, 3.227, 0.448], [9.153, 0.087, 4.757], [7.094, 9.186, 9.553], [6.566, 8.406, 1.365], [7.523, 7.363, 4.714], [4.011, 3.467, 2.151], [6.396, 6.224, 10.01], [2.11, 6.893, 6.046], [5.026, 6.438, 5.78], [9.522, 8.171, 7.927], [4.392, 8.984, 8.993], [7.136, 3.97, 8.618], [4.108, 4.488, 9.968], [2.305, 3.355, 6.696], [3.865, 9.007, 5.754], [8.233, 3.096, 3.083], [9.417, 8.228, 10.674], [4.548, 3.404, 5.122], [1.448, 10.601, 5.032]], "Si": [[6.637, 6.334, 5.553], [2.954, 5.763, 9.787], [2.175, 9.952, 3.741], [9.703, 8.034, 1.384], [8.77, 2.256, 1.804], [3.783, 2.802, 6.419], [5.854, 9.683, 8.628]], "Sn": [[3.526, 7.146, 4.616], [9.863, 1.652, 9.394], [2.215, 4.221, 2.312], [5.282, 10.448, 5.638], [5.348, 1.942, 1.237], [5.148, 9.413, 2.404], [7.419, 4.462, 10.639], [2.133, 8.052, 0.524]]}}, "run_times": ["melt and quench on the learned potential PET-MAD-S 1.6 (with VASP's single points, to correct its pressure), 6 runs (100 to 103 atoms): 2,034 to 5,401 s each on 16 vCPUs (AMD EPYC, Intel Xeon).", "r²SCAN+rVV10 relaxation in VASP, 6 runs (100 to 103 atoms): 450 to 2,892 s each on 16 vCPUs (AMD EPYC, Intel Xeon).", "r²SCAN response to a field in VASP, 4 runs (100 to 103 atoms): 2,196 to 3,029 s each on 16 vCPUs (AMD EPYC).", "r²SCAN+rVV10 force constants in VASP, 4 runs (100 to 103 atoms): 766 to 1,273 s each on 16 vCPUs (AMD EPYC, Intel Xeon).", "r²SCAN+rVV10 elastic constants in VASP, 6 runs (100 to 103 atoms): 1,210 to 1,951 s each on 16 vCPUs (AMD EPYC, Intel Xeon).", "HSE06 levels in VASP, 4 runs (100 to 103 atoms): 155 to 329 s each on 16 vCPUs (AMD EPYC, Intel Xeon).", "r²SCAN optical spectrum in VASP, 4 runs (100 to 103 atoms): 823 to 2,220 s each on 16 vCPUs (AMD EPYC, Intel Xeon)."]}